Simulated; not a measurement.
{"formula": "BaCu4S3", "space_group": "Cmcm", "property": "point defect", "of": {"defect": "interstitial Cu"}, "method": {"name": "r²SCAN supercell at one k-point, searched from several starting structures in PBEsol, corrected for its size, and set against HSE06's band edges", "program": "VASP 6.6.1, with our DFT code for the band edges and the permittivity, and pydefect 0.10.1 for the correction", "known_error": "This sort of defect wasn't checked systematically, but donors' levels deeper than 0.1 eV were 0.4 eV from measured ones on average, and anion vacancies' 0.6 eV; formation energies were 0.5 eV off for Schottky and Frenkel pairs, nearly all in halides, and a like calculation of neutral oxygen vacancies was 0.8 eV off."}, "notes": ["Only its likeliest places were calculated, so a lower one may have been missed. Only the nearest neighbours are listed, so longer bonds may be left out.", "The remaining notes are on the crystal's structure and ground state.", "r²SCAN puts Cu's and Ag's filled d levels too high, so such a compound's gap is typically 0.6 to 1.1 eV too narrow, and can close."], "caution": "Some of these results are doubtful; see the notes after them.", "structure": {"cell": {"a": 3.93, "b": 14.476, "c": 10.099}, "sites": [["Ba", "4c", 0, 0.2544, 0.25], ["Cu", "8f", 0, 0.092, 0.5218], ["Cu", "8f", 0, 0.5026, 0.1267], ["S", "4c", 0, 0.9422, 0.25], ["S", "8f", 0, 0.3504, 0.5513]], "relaxed_in": "r²SCAN", "starting_structure": "a measured one from the Crystallography Open Database"}, "values": {"stable_charges": null, "transition_levels": null, "formation_energy_with_fermi_level_at_valence_band_top_eV": null, "formation_energy_with_fermi_level_in_mid_gap_eV": null}, "ground_state": {"method": "r²SCAN", "program": "our DFT code", "energy_above_hull_meV_per_atom": 9, "magnetic_order": "none"}, "notes_on_the_results": {"notes": ["Charges from +3 to −1 were calculated, in a supercell of 80 atoms whose images lie 10.1 Å apart. There, at one mean-value k-point, away from Γ, VASP relaxed eleven defect structures with PBEsol, and then, with r²SCAN, the best at each charge that the defect held. A relaxation stops, often at its first step in the second functional, once it is predicted to gain under 4 meV more in the first or 8 meV in the second, and that gain is counted. One that runs out of steps may have up to 50 meV left. The size correction (after Kumagai and Oba) uses a static permittivity of 14 to 29 by axis, from our DFT code's perturbation theory with r²SCAN. That functional gives this crystal a direct gap of only 0.46 eV, so the permittivity is a rough one, from a coarse k-mesh that avoids the points of high symmetry.", "The band edges are HSE06's, by our DFT code, 0.9 eV apart. Aligned by the mean electrostatic potential, HSE06's valence-band top lies 0.63 eV below r²SCAN's, and its conduction-band bottom 0.08 eV above r²SCAN's, whose gap is 0.18 eV with the supercell's settings. Unless it is said below, a deep level stays put while those edges move, so its depth changes by that edge's shift.", "The defect's levels aren't settled, since at a charge of −1 the whole cell rearranged. Started from the same rearrangement, the perfect supercell gains nothing that matters in PBEsol, so the rearrangement is the defect's own, and reaches too far for this cell.", "The study goes on without counting those runs of the defect, so none of the numbers below is settled. That leaves no calculated state at a charge of −1, though one there may be stable. It may lie far lower, so any formation energy below may be far too high, and any charge beyond those that were calculated is a guess. Started from the distortion around one of the defect's states, the perfect supercell falls by 0.11 eV in PBEsol, and each state's energy may hold a gain of that kind. As the Fermi level rises through the gap, the defect's charge goes from +1 to 0. (+1/0) is shallow: no deeper state of its electron was found, and a hydrogen-like model with a calculated band mass of 0.3 free-electron masses binds it by roughly 0.01 eV.", "At a charge of +1, it has 2 S at 2.13 to 2.21 Å and 3 Cu at 2.45 to 2.55 Å, and one Cu atom has moved 1.4 Å away from it.", "Formation energy, not settled: 0.51 eV with the Fermi level in mid-gap (0.07 eV at the valence-band top and 0.94 eV at the conduction-band bottom), under the conditions of growth that favour the defect most, with a chemical potential, counted from the element at 0 K, of 0.00 eV for Cu, in equilibrium with elemental Cu. These energies put the crystal 9 meV per atom above its competing phases of other formulas, which is within the functional's error, so it is taken as level with them, which narrows the chemical potentials' range or fixes them.", "At a charge of −1 at least one starting structure didn't settle, or rearranged the whole cell, and is left out. Where Cu has a partly filled d or f shell, its levels are less sure, since r²SCAN misplaces such a shell.", "These further numbers aren't settled. A state at a charge of −1 isn't counted, since the whole cell rearranged. If it is counted, then by r²SCAN's own states, at +1 and −1, the uncounted state at a charge of −1 misses being stable by 0.65 eV."]}, "run_times": {"this_property": ["Our DFT code, r²SCAN single point (16 atoms, 48 k-points): 18 s on 4 vCPUs (AMD EPYC).", "Our DFT code, HSE06 single point with band energies (16 atoms, 81 k-points, bands at 1 k-point): 3.9 min on 16 vCPUs (AMD EPYC).", "Our DFT code, HSE06 single point (16 atoms, 81 k-points): 3.2 min on 16 vCPUs (AMD EPYC).", "Our DFT code, r²SCAN single point with band energies (16 atoms, 81 k-points, bands at 4 k-points): 20 s on 4 vCPUs (AMD EPYC).", "Our DFT code, r²SCAN DFPT permittivity and Born charges with their ground state (16 atoms, 48 k-points): 6.2 min on 16 vCPUs (AMD EPYC).", "Our DFT code, r²SCAN DFPT Γ-point phonons with their ground state (16 atoms, 48 k-points): 50 min on 16 vCPUs (AMD EPYC).", "pydefect, finite-size charge corrections, 12 runs: 2 to 3 s each on 4 vCPUs, summing to 28 s.", "Its runs, timed or not, include those on the perfect crystal, and any on an element, but not those behind its hull of competing phases."]}}